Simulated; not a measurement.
{"formula": "LiAmS2", "space_group": "R-3m", "property": "magnetic ground state among collinear orders", "method": {"name": "r²SCAN", "program": "dft", "known_error": "On compounds of Ce, Yb and the actinides in our tests, it told rightly whether a magnet has a net moment or is an antiferromagnet in 29 of 41, and gave moments to 30 of 43 that have no magnetic order."}, "notes": ["The moments are spins alone, and a site's is that within a sphere whose radius is about 0.4 of its atom's shortest bond.", "The values with spin–orbit coupling rest on a further run, with no atom moved and the spins started along c. All the others leave it out.", "The polarisation is averaged over about 0.1 eV.", "Nearly all the compounds of Am from which the hull is built are copies of like elements' compounds, so a missing competing phase is likelier than usual.", "A partly filled 5f shell has several states in r²SCAN, and a calculation can end in one that is up to 0.1 eV per atom above the lowest, with another gap and another ranking of the magnetic orders. In our tests against measurement, r²SCAN bound trivalent americium too weakly, by about 0.8 eV for each Am atom, and tetravalent by 0.4. So it can make americium divalent where it really isn't.", "The moments on americium are the spins alone, without the orbital moment. In trivalent americium, the usual kind, the orbital moment cancels the spin, so americium may really have no moment.", "r²SCAN can give a metal moments that are too large, or that the real one lacks, and can choose the wrong order."], "caution": "Some of these results are doubtful; see the notes after them.", "values": {"magnetic_order": "ferromagnetic", "kind_of_order_is_decided_in_this_method": true, "net_moment_μB_per_formula_unit": 6.0, "magnetisation_T": 0.82, "site_moments_μB": {"Am": 5.87, "S": -0.13}, "spin_polarisation_at_fermi_level_percent": 100, "whole_band_gap_of_the_insulating_spin_eV": 3.53, "with_spin_orbit": {"sizes_of_spin_moments_μB": {"Am": 5.66}, "net_spin_moment_μB_per_formula_unit": 5.84}, "without_it_on_the_same_k_points": {"sizes_of_spin_moments_μB": {"Am": 5.87}, "net_spin_moment_μB_per_formula_unit": 6.0}, "list_of_orders": [{"order": "parallel spins", "energy_meV_per_magnetic_atom": 0}, {"order": "spins opposed in none of the Am–Am pairs at 4.02 Å, half at 6.50 Å and none at 6.97 Å", "energy_meV_per_magnetic_atom": 8.0}, {"order": "spins opposed in none of the Am–Am pairs at 4.02 Å, all at 6.50 Å and none at 6.97 Å", "energy_meV_per_magnetic_atom": 15.9}, {"order": "spins opposed in 2/3 of the Am–Am pairs at 4.02 Å, 1/3 at 6.50 Å and 2/3 at 6.97 Å", "energy_meV_per_magnetic_atom": 75}]}, "structure": {"cell": {"a": 4.024, "c": 18.219}, "sites": [["Li", "3a", 0, 0, 0], ["Am", "3b", 0, 0, 0.5], ["S", "6c", 0, 0, 0.2504]], "relaxed_in": "r²SCAN", "starting_structure": "a guess, made by putting other elements into another crystal's structure, with its cell estimated from like compounds, by learned potentials and a fit to DFT's volumes"}, "ground_state": {"method": "r²SCAN", "program": "dft", "energy_above_hull_meV_per_atom": 13}, "notes_on_the_results": {"notes": ["By their coarse meshes of k-points, the list's energies can be several meV off.", "This is the lowest state found from 11 collinear starts. The list's distances and energies, per Am, are from rougher runs with fewer k-points, on the structure relaxed from parallel spins. With the full k-points, and relaxed only where that promised a gain, the best other state of short period (spins opposed in none of the pairs at 4.02 Å, all at 6.50 Å and none at 6.97 Å) lies 15.1 meV per Am higher. An order that turns over less often, as with two layers up and two down, or unevenly, as with one spin in four, lies closer to parallel spins, at +7.4 meV per Am with the full k-points, but isn't counted as the best other state. The list leaves out further states, from +76 up.", "It is a half-metal, with its gap in the minority spin. r²SCAN puts the filled 5f levels of americium too high and the empty ones too low, which can close a gap, and then makes its magnetic order and spin polarisation unreliable."]}}